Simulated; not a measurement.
{"formula": "CuZnGaSe3", "space_group": "Cm", "property": "Seebeck coefficient against doping and temperature", "of": {"carriers": "holes"}, "method": {"name": "Boltzmann equation at a constant relaxation time, on HSE06's bands with spin–orbit coupling, as our own script fitted them to its levels and r²SCAN's", "program": "The DFT code and BoltzTraP2 26.3.1", "known_error": "In our tests on 16 doped crystals with gaps under 1 eV in r²SCAN, it missed 66 measured coefficients by 20 μV/K in the median, and nine in ten by under 70."}, "notes": ["BoltzTraP2 interpolated the bands from 437 k-points that symmetry leaves distinct, and misses further points near the edges by about 1 meV.", "Each mass is that of one parabolic band with as many holes and the same conductivity or Seebeck coefficient.", "While one sign of carrier conducts, the coefficient depends on how the relaxation time changes with energy, and not on its length. The second set of values has scattering in proportion to the density of states, which in doped crystals missed measurements by more, nearly always falling short, and sometimes had the wrong sign.", "The highest power factor is sought among the dopings of 10¹⁷ to 10²¹ per cm³ that give the coefficient the carriers' own sign, and leave the Fermi level within 0.5 eV of the gap.", "Doping only moves the Fermi level in the static crystal's bands, which is crude at 10²¹ per cm³. Phonon drag and polarons are left out, and whether the crystal can be so doped or so heated isn't calculated.", "The remaining notes are on the crystal's structure and ground state.", "r²SCAN puts Cu's and Ag's filled d levels too high, so such a compound's gap is typically 0.6 to 1.1 eV too narrow, and can close."], "caution": "Some of these results are doubtful; see the notes after them.", "values": {"net_doping_per_cm3": [1e+18, 1e+19, 1e+20, 1e+21], "seebeck_coefficient_microvolt_per_K": {"300 K": [517, 323, 148, 30], "600 K": [606, 408, 216, 62], "900 K": [651, 456, 261, 93]}, "seebeck_coefficient_with_scattering_by_density_of_states_microvolt_per_K": {"300 K": [428, 240, 103, 12], "600 K": [550, 354, 173, 28], "900 K": [536, 407, 216, 47]}, "seebeck_coefficient_by_axis_microvolt_per_K": {"best conducting": {"300 K": [518, 324, 148, 27], "600 K": [605, 407, 214, 56], "900 K": [649, 452, 256, 85]}, "second": {"300 K": [516, 322, 149, 38], "600 K": [610, 412, 221, 70], "900 K": [656, 462, 268, 99]}, "third": {"300 K": [440, 246, 83, 119], "600 K": [639, 447, 296, 196], "900 K": [743, 621, 438, 248]}}, "conductivity_over_relaxation_time_1e18_per_ohm_m_s": {"300 K": [0.056, 0.55, 5.0, 34], "600 K": [0.046, 0.46, 4.4, 33], "900 K": [0.041, 0.41, 4.0, 31]}, "conductivity_over_relaxation_time_by_axis_1e18_per_ohm_m_s": {"best conducting": {"300 K": [0.13, 1.3, 12, 80], "600 K": [0.11, 1.1, 11, 76], "900 K": [0.098, 0.98, 9.5, 71]}, "second": {"300 K": [0.031, 0.3, 2.7, 20], "600 K": [0.026, 0.26, 2.5, 20], "900 K": [0.023, 0.23, 2.3, 19]}, "third": {"300 K": [0.0016, 0.015, 0.08, 1.5], "600 K": [0.00097, 0.0095, 0.086, 2.1], "900 K": [0.0015, 0.014, 0.15, 3.1]}}, "undoped_seebeck_coefficient_microvolt_per_K": {"600 K": -593, "900 K": -395}, "undoped_seebeck_coefficient_with_scattering_by_density_of_states_microvolt_per_K": {"600 K": -965, "900 K": -639}, "undoped_seebeck_coefficient_by_axis_microvolt_per_K": {"best conducting": {"600 K": -240, "900 K": -156}, "second": {"600 K": -770, "900 K": -514}, "third": {"600 K": -1029, "900 K": -699}}, "undoped_conductivity_over_relaxation_time_1e18_per_ohm_m_s": {"600 K": 5.2e-05, "900 K": 0.0042}, "undoped_conductivity_over_relaxation_time_by_axis_1e18_per_ohm_m_s": {"best conducting": {"600 K": 7.1e-05, "900 K": 0.0057}, "second": {"600 K": 4.8e-05, "900 K": 0.0038}, "third": {"600 K": 3.8e-05, "900 K": 0.003}}, "undoped_carriers_of_each_sign_per_cm3": {"600 K": 220000000000000.0, "900 K": 1.9e+16}, "fermi_level_below_the_valence_band_top_eV": {"300 K": [-0.08, -0.02, 0.05, 0.27], "600 K": [-0.24, -0.12, 0.02, 0.26], "900 K": [-0.41, -0.23, -0.04, 0.24]}, "conductivity_mass_in_electron_masses": {"300 K": [0.51, 0.51, 0.57, 0.83], "600 K": [0.61, 0.61, 0.64, 0.86], "900 K": [0.69, 0.69, 0.71, 0.91]}, "seebeck_mass_in_electron_masses": {"300 K": [1.2, 1.2, 1.3, 1.0], "600 K": [1.2, 1.2, 1.2, 1.1], "900 K": [1.2, 1.2, 1.1, 1.1]}, "highest_power_factor_over_relaxation_time_1e10_W_per_m_K2_s": {"300 K": 11, "600 K": 22, "900 K": 33}, "doping_at_that_power_factor_per_cm3": {"300 K": 1e+20, "600 K": 2e+20, "900 K": 3e+20}, "seebeck_coefficient_at_that_power_factor_microvolt_per_K": {"300 K": 148, "600 K": 165, "900 K": 166}, "gap_of_these_bands_eV": 1.17}, "structure": {"cell": {"a": 13.153, "b": 3.971, "c": 5.63, "beta": 115.33}, "sites": [["Cu", "2a", 0, 0, 0], ["Zn", "2a", 0.3358, 0, 0.3422], ["Ga", "2a", 0.6635, 0, 0.6838], ["Se", "2a", 0.1636, 0, 0.4212], ["Se", "2a", 0.4996, 0, 0.763], ["Se", "2a", 0.8347, 0, 0.0857]], "relaxed_in": "r²SCAN", "starting_structure": "a calculated one from the Materials Project"}, "ground_state": {"method": "r²SCAN", "program": "dft", "energy_above_hull_meV_per_atom": 15, "magnetic_order": "none"}, "notes_on_the_results": {"notes": ["The bands are r²SCAN's, corrected by a fit to HSE06's own levels at 47 k-points. Near the edges the fit misses a point that is left out of it by about 5 meV, on average.", "The bands have a gap of 1.17 eV, against a gap of 0.42 eV in r²SCAN with spin–orbit coupling.", "Within 0.3 eV of their top, the valence bands have maxima at Γ (one valley) and at Γ (one valley, 0.27 eV lower).", "At 900 K and light doping, the undoped crystal's own electrons and holes shrink the second set's values, which then hang on the gap.", "The undoped values hang on the gap, and the coefficient above all on the assumption that electrons and holes have the same relaxation time. At 600 and 900 K they hold only for a perfect crystal, since a real one's defects can outnumber so few carriers. At 600 K the coefficient can be tens of μV/K off, since the sums count no state over 18 kT from the Fermi level. At 300 K the gap is too wide for the sums to give them.", "The values without an axis are for grains of all orientations side by side. In so low a symmetry the axes are the conductivity's principal ones, which are found anew at each doping and temperature. It can conduct under 5% as well along the third as it does at best, so the coefficient there is of little use, and a few carriers of the other sign can set it."]}, "run_times": {"this_property": ["r²SCAN+SOC single point with band energies, 7 runs (6 atoms, 135 k-points): from 13 s (bands at 13 k-points) to 44 s (bands at 150 k-points) on 16 vCPUs (AMD EPYC), summing to 2.7 min.", "Gaussian-process model of a hybrid's correction to the bands, 3 runs: 1 to 2 s each on 4 vCPUs (AMD EPYC), summing to 5 s.", "HSE06+SOC single point with band energies, 2 runs (6 atoms, 36 k-points, light settings): 2.0 min (bands at 15 k-points) and 2.1 min (bands at 19 k-points) on 16 vCPUs (AMD EPYC).", "BoltzTraP2, band interpolation and Boltzmann transport (6 atoms, 8 bands, 437 irreducible k-points): 31 s on 4 vCPUs (AMD EPYC).", "BoltzTraP2, band interpolation and search for valleys (6 atoms, 8 bands, 437 irreducible k-points): 27 s on 4 vCPUs (AMD EPYC).", "Together these used 1.9 vCPU-hours."]}}